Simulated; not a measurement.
{"material": "RhGa on BAs(110)", "family": "metallic compounds on III–V and II–VI semiconductors", "design": {"semiconductor": "BAs", "face": "(110)", "contact": "RhGa"}, "name": "RhGa on BAs(110)", "semiconductor": "BAs", "semiconductor_face": "(110)", "contact": "RhGa", "contact_structure": "relaxed from COD 1540930", "contact_space_group": "Pm-3m", "spin": "none, so any magnetic order is left out", "terminating_element": null, "segregated_element": null, "method": "Periodic cells of alternating semiconductor and contact, each with two interfaces and its own orientation of the contact, which takes the strain. The learned potential PET-MAD chose each cell's endings and arrangement. Our DFT code then relaxed all but the semiconductor's middle in r²SCAN (PAW, 480 eV). A barrier joins r²SCAN's Fermi level to the bulk's HSE06 band edges through the electrostatic potential in that middle, with spin–orbit coupling in the valence edge. It and the interface energy are means of the cell's two interfaces. The interface energy is against the bulk semiconductor and the strained contact, whose strain energy is the learned potential's, at the chemical potentials given, which are in the middle of any range that is left free, and against the pure element for any added atoms. That with no reservoir has each cell at the potentials that favour it least, of those that the two crystals allow. A relaxation has settled once its forces are under 0.12 eV/Å and the next step promises under 0.03 eV, or once they are under 0.35 eV/Å and two steps have gained under 0.03 eV.", "check_against_measurements": {"summary": "This method failed its comparison with measurements on such contacts. Against 47 published barriers of cleanly laid contacts on III–V crystals, nearly all pure metals and two on an antimony-covered face, it was 0.30 eV off (root mean square), and 0.19 eV too low on average. The difference between two contacts on one crystal was 0.22 eV off, which is worse than the 0.17 eV of predicting none, though the difference between two semiconductors under one metal did beat that. These compounds, the ordered alloys and interface energies are unchecked. So these values are this method's, and aren't known to be a real contact's.", "properties": {}}, "notes": ["with one cell, the barrier is that of the arrangement found, and another search could give a different one", "arsenic's chemical potential is against its layers as r²SCAN relaxed them, which lie much further apart than in grey arsenic", "every interface is clean and at 0 K; the search lets the outer 3 to 4 Å of each crystal mix, which for a reactive metal can take up most or all of the contact, as that may be only 11 Å thick", "the search is short and can miss the lowest arrangement, and the barriers have no image lowering or band bending", "the k-mesh is shifted to leave out the zone's centre, so states at a band's very edge aren't sampled; a negative barrier means that the Fermi level lies in the band, and its size is rough", "VASP supplied the band edges' small steps from the k-mesh to the true extrema, and the spin–orbit shift"], "caution": "Some of these results are doubtful; see the notes after them.", "electron_barrier_eV": 1.34, "hole_barrier_eV": 0.42, "hse06_band_gap_eV": 1.76, "interface_energy_J_per_m2": 1.38, "interface_energy_with_no_reservoir_J_per_m2": 1.57, "values_are": "means over the cells", "cells_without_a_result": 0, "barrier_standard_error_eV": 0.14, "barrier_standard_error_is": "from the 0.14 eV by which such a contact's cells usually scatter", "chemical_potentials_against_the_elements_eV": {"B": -0.1, "As": -0.1, "Rh": -0.73, "Ga": -0.73}, "cells": [{"contact_face": "(110)", "contact_strains_percent": [-2.4, -2.4], "area_angstrom2": 48.6, "formula": "As36B32Ga28Rh29", "electron_barrier_eV": 1.34, "hole_barrier_eV": 0.42, "interface_energy_J_per_m2": 1.38, "depth_of_the_deepest_atom_whose_bonding_differs_from_the_bulks_angstrom": 3.5, "k_mesh": [4, 4, 1], "largest_force_eV_per_angstrom": 0.086, "relaxation_settled": true, "thickest_mixed_layer_angstrom": 0.0, "contact_atoms": 57, "contact_atoms_over_3.6_angstrom_from_the_semiconductors": 40, "structure_from_the_learned_potential": {"lattice_angstrom": [[3.384, 4.786, 0.0], [-6.769, 4.786, 0.0], [0.143, 2.24, 36.073]], "species": ["Ga", "Ga", "Ga", "Ga", "Rh", "Rh", "Rh", "Rh", "Rh", "Ga", "Ga", "Rh", "Rh", "Rh", "Ga", "Ga", "B", "As", "As", "As", "As", "As", "B", "B", "B", "As", "B", "As", "B", "As", "B", "As", "B", "As", "B", "As", "B", "As", "B", "As", "B", "As", "B", "As", "B", "As", "B", "As", "B", "As", "B", "As", "B", "As", "B", "As", "B", "As", "B", "As", "B", "As", "B", "As", "B", "As", "B", "As", "B", "As", "As", "B", "B", "As", "As", "B", "B", "As", "As", "B", "As", "As", "As", "Rh", "B", "Ga", "Ga", "Rh", "Rh", "Ga", "Rh", "Ga", "Rh", "Rh", "Rh", "Rh", "Rh", "Ga", "Ga", "Ga", "Ga", "Rh", "Ga", "Rh", "Ga", "Rh", "Ga", "Rh", "Ga", "Rh", "Ga", "Rh", "Ga", "Rh", "Ga", "Rh", "Ga", "Rh", "Ga", "Rh", "Ga", "Rh", "Ga", "Rh", "Ga"], "cartesian_positions_angstrom": [[-1.775, 8.11, -12.812], [1.599, 5.673, -12.807], [-3.468, 5.71, -12.805], [-0.09, 3.29, -12.809], [-2.634, 3.31, -12.905], [-0.929, 5.698, -12.914], [-6.015, 5.702, -12.863], [-4.303, 8.085, -12.834], [-2.556, 6.928, -10.678], [-0.082, 6.964, -10.696], [-1.774, 4.43, -10.698], [-0.973, 1.98, -10.664], [0.685, 4.422, -10.664], [-4.3, 4.607, -10.625], [-5.19, 6.936, -10.584], [-3.449, 9.228, -10.479], [-0.017, 4.85, -8.542], [-1.749, 1.255, -8.477], [-1.733, 6.166, -8.416], [-4.061, 5.369, -8.252], [0.05, 3.54, -6.916], [-3.39, 8.474, -6.839], [-1.681, 2.443, -6.792], [-4.945, 7.133, -6.775], [-1.722, 7.265, -6.697], [-3.421, 3.594, -6.649], [-3.386, 4.807, -5.018], [-1.687, 5.972, -5.078], [-0.015, -0.0, -5.088], [-5.083, 5.979, -5.07], [0.019, 4.752, -5.136], [-1.698, 1.21, -5.093], [-1.692, 7.18, -3.384], [-3.384, 3.59, -3.384], [-5.077, 7.18, -3.384], [-3.384, 8.376, -3.384], [-1.692, 2.393, -3.384], [0.0, 3.59, -3.384], [-3.384, 4.786, -1.692], [-1.692, 5.983, -1.692], [-6.769, 4.786, -1.692], [-5.077, 5.983, -1.692], [0.0, 4.786, -1.692], [-1.692, 1.197, -1.692], [-1.692, 7.18, 0.0], [-3.384, 3.59, 0.0], [1.692, 2.393, 0.0], [-3.384, 8.376, 0.0], [-1.692, 2.393, 0.0], [0.0, 3.59, 0.0], [-3.384, 4.786, 1.692], [-1.692, 5.983, 1.692], [0.0, 0.0, 1.692], [-5.077, 5.983, 1.692], [0.0, 4.786, 1.692], [1.692, 5.983, 1.692], [-1.692, 7.18, 3.384], [-3.384, 3.59, 3.384], [-5.077, 7.18, 3.384], [-3.384, 8.376, 3.384], [-1.692, 2.393, 3.384], [0.0, 3.59, 3.384], [-3.386, 4.784, 5.09], [-1.695, 5.984, 5.088], [0.008, 0.006, 5.073], [-5.069, 5.993, 5.094], [-0.008, 4.782, 5.067], [-1.701, 1.19, 5.047], [-1.722, 2.408, 6.71], [-0.02, 3.566, 6.749], [-3.361, 8.384, 6.765], [-1.697, 7.157, 6.795], [1.708, 2.411, 6.802], [-3.403, 3.613, 6.819], [1.676, 5.863, 8.256], [-0.044, 4.792, 8.394], [0.035, 0.077, 8.413], [-5.051, 6.035, 8.548], [-1.678, 6.039, 8.573], [-3.45, 4.754, 8.574], [-3.283, 8.49, 10.084], [-1.996, 2.462, 10.143], [0.069, 3.744, 10.163], [-4.269, 3.132, 10.22], [-4.956, 7.26, 10.25], [-3.316, 4.481, 12.087], [-1.671, 6.675, 12.259], [-5.931, 4.297, 12.353], [-4.302, 6.751, 12.38], [0.037, 1.91, 12.464], [-2.457, 2.019, 12.459], [1.745, 4.411, 12.486], [-0.722, 4.376, 12.474], [-2.498, 5.547, 14.512], [-4.188, 3.159, 14.562], [-0.784, 0.76, 14.661], [0.905, 3.156, 14.691], [-3.331, 7.928, 14.523], [-5.019, 5.536, 14.525], [-1.641, 3.176, 14.573], [0.046, 5.562, 14.596], [-2.486, 1.96, 16.759], [-3.334, 4.347, 16.702], [-5.865, 4.347, 16.748], [0.061, 1.96, 16.776], [-0.811, 4.363, 16.766], [-1.638, 6.747, 16.695], [-4.156, 6.727, 16.743], [1.748, 4.345, 16.778], [-0.789, 0.758, 18.916], [-1.637, 3.153, 18.914], [-4.174, 3.151, 18.891], [-5.018, 5.544, 18.901], [0.904, 3.15, 18.917], [0.055, 5.546, 18.913], [-2.484, 5.547, 18.897], [-3.326, 7.937, 18.902], [-5.872, 4.354, 21.055], [0.059, 1.957, 21.088], [-2.471, 1.945, 21.066], [-3.331, 4.345, 21.045], [-4.175, 6.743, 21.057], [1.75, 4.346, 21.092], [-0.794, 4.35, 21.061], [-1.634, 6.747, 21.046]]}, "structure_relaxed_in_r2scan": {"lattice_angstrom": [[3.384, 4.786, 0.0], [-6.769, 4.786, 0.0], [0.144, 2.237, 36.004]], "species": ["Ga", "Ga", "Ga", "Ga", "Rh", "Rh", "Rh", "Rh", "Rh", "Ga", "Ga", "Rh", "Rh", "Rh", "Ga", "Ga", "B", "As", "As", "As", "As", "As", "B", "B", "B", "As", "B", "As", "B", "As", "B", "As", "B", "As", "B", "As", "B", "As", "B", "As", "B", "As", "B", "As", "B", "As", "B", "As", "B", "As", "B", "As", "B", "As", "B", "As", "B", "As", "B", "As", "B", "As", "B", "As", "B", "As", "B", "As", "B", "As", "As", "B", "B", "As", "As", "B", "B", "As", "As", "B", "As", "As", "As", "Rh", "B", "Ga", "Ga", "Rh", "Rh", "Ga", "Rh", "Ga", "Rh", "Rh", "Rh", "Rh", "Rh", "Ga", "Ga", "Ga", "Ga", "Rh", "Ga", "Rh", "Ga", "Rh", "Ga", "Rh", "Ga", "Rh", "Ga", "Rh", "Ga", "Rh", "Ga", "Rh", "Ga", "Rh", "Ga", "Rh", "Ga", "Rh", "Ga", "Rh", "Ga"], "cartesian_positions_angstrom": [[-1.77, 8.115, -12.764], [1.594, 5.666, -12.751], [-3.467, 5.71, -12.758], [-0.091, 3.291, -12.764], [-2.629, 3.309, -12.857], [-0.936, 5.704, -12.877], [-6.016, 5.704, -12.834], [-4.296, 8.087, -12.82], [-2.551, 6.917, -10.656], [-0.078, 6.955, -10.664], [-1.764, 4.41, -10.63], [-0.972, 1.957, -10.626], [0.682, 4.412, -10.645], [-4.299, 4.614, -10.618], [-5.2, 6.933, -10.564], [-3.453, 9.208, -10.441], [-0.038, 4.828, -8.546], [-1.757, 1.196, -8.451], [-1.731, 6.173, -8.404], [-4.071, 5.41, -8.261], [0.045, 3.528, -6.908], [-3.391, 8.474, -6.85], [-1.69, 2.445, -6.788], [-4.938, 7.11, -6.803], [-1.718, 7.267, -6.684], [-3.433, 3.609, -6.659], [-3.387, 4.809, -5.018], [-1.684, 5.971, -5.078], [-0.011, 0.005, -5.086], [-5.079, 5.985, -5.07], [0.021, 4.749, -5.134], [-1.697, 1.209, -5.092], [-1.692, 7.18, -3.384], [-3.384, 3.59, -3.384], [-5.077, 7.18, -3.384], [-3.384, 8.376, -3.384], [-1.692, 2.393, -3.384], [0.0, 3.59, -3.384], [-3.384, 4.786, -1.692], [-1.692, 5.983, -1.692], [-6.769, 4.786, -1.692], [-5.077, 5.983, -1.692], [0.0, 4.786, -1.692], [-1.692, 1.197, -1.692], [-1.692, 7.18, 0.0], [-3.384, 3.59, 0.0], [1.692, 2.393, 0.0], [-3.384, 8.376, 0.0], [-1.692, 2.393, 0.0], [0.0, 3.59, 0.0], [-3.384, 4.786, 1.692], [-1.692, 5.983, 1.692], [0.0, 0.0, 1.692], [-5.077, 5.983, 1.692], [0.0, 4.786, 1.692], [1.692, 5.983, 1.692], [-1.692, 7.18, 3.384], [-3.384, 3.59, 3.384], [-5.077, 7.18, 3.384], [-3.384, 8.376, 3.384], [-1.692, 2.393, 3.384], [0.0, 3.59, 3.384], [-3.389, 4.786, 5.09], [-1.696, 5.986, 5.088], [0.002, 0.006, 5.076], [-5.072, 5.994, 5.097], [-0.007, 4.784, 5.073], [-1.7, 1.196, 5.051], [-1.718, 2.411, 6.711], [-0.013, 3.574, 6.759], [-3.364, 8.385, 6.769], [-1.699, 7.167, 6.788], [1.705, 2.405, 6.811], [-3.399, 3.609, 6.81], [1.677, 5.892, 8.276], [-0.036, 4.818, 8.394], [0.028, 0.073, 8.426], [-5.047, 6.009, 8.546], [-1.685, 6.041, 8.555], [-3.426, 4.749, 8.57], [-3.298, 8.433, 10.077], [-2.006, 2.557, 10.126], [0.082, 3.759, 10.16], [-4.304, 3.123, 10.215], [-4.963, 7.232, 10.26], [-3.318, 4.456, 12.093], [-1.674, 6.659, 12.255], [-5.92, 4.287, 12.347], [-4.3, 6.726, 12.385], [0.042, 1.897, 12.42], [-2.456, 2.008, 12.445], [1.749, 4.386, 12.481], [-0.72, 4.361, 12.479], [-2.488, 5.541, 14.554], [-4.184, 3.152, 14.577], [-0.768, 0.746, 14.631], [0.906, 3.151, 14.69], [-3.328, 7.91, 14.493], [-5.012, 5.524, 14.504], [-1.638, 3.166, 14.536], [0.058, 5.559, 14.565], [-2.476, 1.954, 16.738], [-3.331, 4.344, 16.693], [-5.861, 4.344, 16.746], [0.064, 1.953, 16.744], [-0.81, 4.361, 16.763], [-1.634, 6.743, 16.688], [-4.151, 6.726, 16.745], [1.754, 4.342, 16.743], [-0.791, 0.76, 18.886], [-1.635, 3.153, 18.894], [-4.165, 3.146, 18.88], [-5.017, 5.541, 18.881], [0.905, 3.151, 18.885], [0.056, 5.544, 18.893], [-2.482, 5.546, 18.894], [-3.322, 7.936, 18.881], [-5.874, 4.352, 21.009], [0.061, 1.954, 21.061], [-2.465, 1.946, 21.031], [-3.33, 4.345, 21.039], [-4.176, 6.744, 21.024], [1.752, 4.345, 21.07], [-0.789, 4.347, 21.032], [-1.633, 6.745, 21.038]]}}], "notes_on_the_results": {"notes": ["in cell 1 the two interfaces together are rich in the semiconductor's anions, as the search could choose among a face's endings and add atoms; a real contact with fewer to draw on could have another barrier", "the search could add or remove atoms at the chemical potentials given, as if from a reservoir, and the interface energy includes what that gained; had the two crystals been their only source, with pure elements left over, the same cells would give 1.57 J/m², or less if those elements reacted in turn"]}, "run_times": ["structure search with the learned potential PET-MAD (125 atoms): 364 s on 16 vCPUs (Intel Xeon).", "r²SCAN relaxation in our DFT code (125 atoms): 89 s on 16 vCPUs (AMD EPYC).", "r²SCAN single point in our DFT code (125 atoms): 570 s on 16 vCPUs (Intel Xeon)."]}